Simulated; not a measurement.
{"formula": "Ni5SnSi", "space_group": "P4/mmm", "property": "relaxed structure and formation energy", "method": {"name": "r²SCAN", "program": "dft", "known_error": "On alloys and other crystals with few anions or none in our tests, it missed measured formation enthalpies by 0.05 eV per atom and volumes by 1.5% on average. Its competing phases and elements may have used any of our builds. Put on one zero, their energies agreed within 0.13 meV per atom in nine of ten, but about one magnetic run in fifty ended in another state."}, "notes": ["A learned potential took the relaxation's first steps, and DFT finished it. No distortion of lower symmetry was looked for, except any that an order of spins or orbitals brings, so the crystal may be unstable against one.", "The values with spin–orbit coupling rest on a further run, with no atom moved. All the others leave it out.", "The hull is built from a list of measured and predicted phases of these elements, in the same method. Most of those were relaxed by a learned potential and then loosely by DFT, which in a few left the potential's cell as it was.", "In our tests the cohesive energies of 22 transition metals missed by 0.4 eV per atom on average, and a compound carries its elements' errors in proportion.", "The states at the Fermi level are averaged over about 0.1 eV.", "A label such as Ni1 counts that element's sites, in the structure's order.", "The formation energy is relative to ferromagnetic fcc Ni, grey Sn and diamond Si.", "Our list of phases has no other structure of this formula, so none was compared.", "r²SCAN puts grey tin, the reference for Sn, about 0.1 eV per atom too far below white tin, the metal (against the real difference in Mehl et al., arXiv:2010.07168). So a metal's formation energy can be about 0.1 eV too high for each Sn atom, as our fit to measured intermetallics also finds, with a wide scatter. That changes its energy above the hull only where elemental Sn is a competing phase."], "values": {"formation_energy_eV_per_atom": -0.272, "energy_above_hull_meV_per_atom": 54, "cohesive_energy_eV_per_atom": 4.73, "band_gap_eV": 0.0, "states_at_fermi_level_per_eV_per_atom": 0.18, "unenhanced_sommerfeld_coefficient_mJ_per_K2_per_mol_of_atoms": 0.42, "density_g_per_cm3": 8.46, "volume_Å3_per_atom": 12.34, "magnetic_order": "none", "formation_energy_with_spin_orbit_eV_per_atom": -0.271, "band_gap_with_spin_orbit_eV": 0.0, "states_at_fermi_level_with_spin_orbit_per_eV_per_atom": 0.18, "dimensions_of_bonding": 3, "is_polar": false, "nearest_neighbours_Å": {"Ni–Si": 2.27, "Ni–Ni": 2.61, "Ni–Sn": 2.61}, "neighbours": {"Ni1": "8 Ni at 2.61 Å and 4 Sn at 2.62 Å [cuboctahedron]", "Ni2": "2 Si at 2.27 Å (110° apart), 7 Ni (3 at 2.61 and 4 at 2.62 Å) and 2 Sn at 2.61 Å", "Sn": "12 Ni (8 at 2.61 and 4 at 2.62 Å) [cuboctahedron]", "Si": "8 Ni at 2.27 Å [cube]"}, "shortest_distances_of_other_pairs_Å": {"Sn–Sn": 3.7, "Si–Si": 3.7}, "lowest_mixture_of_other_formulas": [{"formula": "Ni3Si", "space_group": "Pm-3m", "share_of_atoms": 0.571, "formation_energy_eV_per_atom": -0.437, "structure_is_from": "the Materials Project"}, {"formula": "Ni3Sn2", "space_group": "Pnma", "share_of_atoms": 0.357, "formation_energy_eV_per_atom": -0.215, "structure_is_from": "the Materials Project"}, {"formula": "Ni", "share_of_atoms": 0.071}], "energy_above_that_mixture_meV_per_atom": 54}, "structure": {"cell": {"a": 3.703, "c": 6.303}, "sites": [["Ni", "1a", 0, 0, 0], ["Ni", "4i", 0, 0.5, 0.2926], ["Sn", "1c", 0.5, 0.5, 0], ["Si", "1b", 0, 0, 0.5]], "relaxed_in": "r²SCAN", "before_relaxation": {"source": "a calculated one from the Alexandria database", "space_group": "P4/mmm", "cell": {"a": 3.741, "c": 6.382}, "sites": [["Ni", "1a", 0, 0, 0], ["Ni", "4i", 0, 0.5, 0.2931], ["Sn", "1c", 0.5, 0.5, 0], ["Si", "1b", 0, 0, 0.5]]}}, "notes_on_the_results": {"notes": ["The relaxed crystal is itself among the listed phases, one built by analogy with a form of Pt₅SnSi.", "No lower state came from starting with parallel spins.", "Its electrons could fill whole bands, but these overlap the next by at least 1.72 eV."]}, "run_times": {"relaxation_and_ground_state": ["The learned potential PET-OMat, first guess at the structure, which DFT may not use (7 atoms): 12 s on 4 vCPUs (AMD EPYC).", "r²SCAN single point, 5 runs (7 atoms): from 7 s (100 k-points, spin-polarised) to 14 s (384 k-points, spin-polarised, light settings) on 4 vCPUs (AMD EPYC), summing to 53 s.", "r²SCAN relaxation (7 atoms, 392 k-points, 5 steps): 12 s on 4 vCPUs (AMD EPYC).", "r²SCAN single point with band energies (7 atoms, 512 k-points, bands at 233 k-points): 21 s on 4 vCPUs (AMD EPYC).", "r²SCAN single point with density of states (7 atoms, 216 k-points, 1,728-point k-mesh for the density of states): 12 s on 4 vCPUs (AMD EPYC).", "r²SCAN+SOC single point with density of states (7 atoms, 216 k-points, 1,728-point k-mesh for the density of states): 16 s on 16 vCPUs (AMD EPYC).", "Together these used 12 vCPU-minutes."]}}